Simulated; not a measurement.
{"formula": "Co(C10H8N2)(C2O4)", "space_group": "C2", "property": "band gap and magnetic moments under pressure", "method": {"name": "r²SCAN+rVV10, from cells of slightly less and more volume with the shape and atoms relaxed, at 0 K", "program": "dft", "known_error": "In our tests of r²SCAN on nine mostly stiff crystals without moments, the gap's dE/d ln V was on average 1.0 eV from the measured one and its dE/dP 7 meV per GPa, though a soft crystal's error per GPa can be many times that, and those tests say nothing of a magnet's slopes."}, "notes": ["Its molecules, chains or layers are only weakly bound to one another, so the modulus, and any slope per GPa, is rough.", "The remaining notes are on the crystal's structure and ground state.", "Without a U, the gap in r²SCAN+rVV10 of a compound with moments on an open d shell can be several times too narrow.", "r²SCAN+rVV10 can choose the wrong magnetic order, or give one to a crystal that really has none."], "caution": "Some of these results are doubtful; see the notes after them.", "values": {"gap_slope_with_pressure_meV_per_GPa": -11.1, "gap_slope_with_log_volume_eV": 0.22, "least_direct_gap_slope_with_log_volume_eV": 0.34, "log_moment_slope_with_log_volume": -0.03, "hydrostatic_bulk_modulus_GPa": 20.0}, "structure": {"cell": {"a": 15.517, "b": 5.387, "c": 10.79, "beta": 133.45}, "sites": [["N", "4c", 0.1863, 0, 0.187], ["H", "4c", 0.0835, 0.601, 0.7768], ["H", "4c", 0.0866, 0.4012, 0.3928], ["H", "4c", 0.1934, 0.9078, 0.3791], ["H", "4c", 0.1966, 0.093, 0.0122], ["Co", "2a", 0, 0.9991, 0], ["C", "4c", 0.001, 0.499, 0.0728], ["C", "4c", 0.0653, 0.5009, 0.5652], ["C", "4c", 0.1287, 0.554, 0.7361], ["C", "4c", 0.1305, 0.4478, 0.5225], ["C", "4c", 0.2468, 0.9497, 0.3509], ["C", "4c", 0.2485, 0.0512, 0.1456], ["O", "4c", 0.0021, 0.2917, 0.127], ["O", "4c", 0.0023, 0.7065, 0.1271]], "relaxed_in": "r²SCAN+rVV10", "starting_structure": "a measured one from the Crystallography Open Database"}, "ground_state": {"method": "r²SCAN+rVV10", "program": "dft", "energy_above_hull_meV_per_atom": 207, "band_gap_eV": 1.45, "magnetic_order": "antiferromagnetic"}, "notes_on_the_results": {"notes": ["With 2% less and more volume (steps of 0.02 in ln V), and the shape and atoms relaxed, in the same magnetic order, the pressure changes by +0.44 and −0.36 GPa, which is a bulk modulus of 20.0 GPa. Each 1% of volume changes a by 0.37%, b by 0.22% and c by 0.69%, and the angles too.", "The r²SCAN+rVV10 gap changes by −7 meV when squeezed and by +2 meV when stretched, so dE/d ln V is 0.22 eV and dE/dP is −11.1 meV per GPa. The two sides differ, so that slope is rough.", "The least direct gap changes by −7 meV when squeezed and by +6 meV when stretched, so its dE/d ln V is 0.34 eV and its dE/dP is −17.1 meV per GPa.", "The integral of the spin density's size, which is 0.12 μB per atom, changes by +0.06% when squeezed and by −0.05% when stretched, so d ln m/d ln V is −0.03.", "A slope of under 1 eV in the volume is within the method's error, so even its sign is unsure.", "The remaining notes are on the crystal's structure and ground state.", "The crystal's structure is within 0.1 Å of space group I222.", "The crystal's relaxation began in space group Imm2 with 27 atoms in the primitive cell, and didn't keep that symmetry."]}, "run_times": {"this_property": ["r²SCAN+rVV10 relaxation in a fixed cell, 7 runs (54 atoms, 80 k-points, spin-polarised): from 1.7 min (2 steps) to 3.7 min (7 steps) on 16 vCPUs (AMD EPYC), summing to 19 min.", "r²SCAN+rVV10 single point with band energies, 3 runs (54 atoms, 80 k-points, bands at 36 k-points, spin-polarised): 1.7 to 2.0 min each on 16 vCPUs (AMD EPYC), summing to 5.5 min.", "Together these used 6.6 vCPU-hours."]}}